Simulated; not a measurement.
{"film": "Pt", "face": "Pt(111)", "precursor": "Pt(CH3)2(cod)", "co_reactants": ["H2O"], "abbreviations": {"cod": "1,5-cyclooctadiene, C8H12"}, "about": "A calculated cycle of thermal atomic layer deposition (ALD), in growth on one face of the film itself, so it says nothing of nucleation on another material. Its values are calculated, and use a measurement only where they say so. The precursor and the process may never have been tried, and volatility wasn't calculated. * marks an adsorbed species, (g) a gas and (s) a solid. Formulas show which atoms are joined, and no multiple bonds.", "caveat": "In rev-vdW-DF2's tests of this slab with Cl, CO and an adatom, a finer k-mesh than the energies' moved an energy of adsorption by up to 0.02 eV (1.5%), a wider cell (where the site was the same) by 0.03 eV (1.7%), and more held layers by 0.04 eV (2.7%), where the percentages are of those energies' mean size.", "series": ["Thermal ALD on Pt(111) with H2O, in which the metal's precursor changes", "Thermal ALD on Pt(111) from Pt(CH3)2(cod), in which the co-reactant changes", "Thermal ALD from Pt(CH3)2(cod) and H2O, in which the film or its face changes"], "conditions": "Pt(CH3)2(cod) at 10 Pa for 2 s, then H2O at 100 Pa for 10 s, each followed by 5 s in vacuum.", "method": {"slab": "The slab was cut from the crystal at rev-vdW-DF2's lattice (a = 3.954 Å), and is 6.8 Å thick, with its lowest 50% of atoms held.", "dft": "Plane-wave PAW DFT in our DFT code. Each adsorbed fragment and each step was calculated alone on a slab about 11 to 14 Å wide. Learned potentials proposed poses and paths, and rev-vdW-DF2 gave the structures and the adsorbates' harmonic vibrations. r²SCAN+rVV10, optB88-vdW and RPBE are single points on those. optB88-vdW is close kin to rev-vdW-DF2, so their agreement shows little. RPBE has no dispersion, and can leave a molecule unbound on those structures, which acts as a false barrier to its landing, so its kinetics means little for bulky precursors.", "network": "The steps were listed by rule: the loss of each ligand, the scissions of small fragments, chosen transfers of H and of ligands, and the ways to volatile products. A step outside that list may be faster. A metal complex or silane that any of our cycles doses is taken only in the pose in which it lands, even where a step makes it on the face. Some have a form that is lower by 0.2 to about 2 eV, so such a step can be far too slow. A larger ligand breaks down only by the one or two routes that a rough search with the learned potential PET-MAD found easiest, and takes H in one order. That choice matters: for one Ru precursor, adding other cycles' carbon fragments cut the growth 7 to 600 times, and the precursor's own deposition thousands of times.", "rates": "Harmonic transition-state theory, on the adsorbates' own modes less a saddle's lowest, with those under 50 cm⁻¹ raised to that, and ideal gases with their full entropy. There's no tunnelling, and equivalent paths count once. Diffusion and a molecule's landing in its adsorbed state are assumed to have no barrier. An atom joins or leaves a solid, with no barrier, as a bare adatom. On a flat face a lone one usually lies well above the solid, so the last ligand may leave more easily at a real step or island. A metal atom can also do so with one of the face's O, as at a kink, and in a further run with one halogen. Either can give etching, which may or may not be real. Where DFT's layers of a compound film's own elements, or of Al or Zn, gather into islands, atoms also pass straight between those and the solids, which can speed etching as well as growth, though a step's values are a lone adatom's. Other atoms first have to leave theirs.", "simulation": "Our own mean-field rate equations, with 15 sites a nm² and nothing fitted to measurements, ran from the clean face for up to 100 cycles. Residues can go on building up for thousands, so even a growth that isn't marked as still changing may later fall, or stop. By-products never return, one with a metal, Si or B but no C or H leaves no faster than its vapour pressure in that functional allows (where it isn't also a reactant, and the calculated solids and 100 Pa of O2 can make it up; RPBE's is often many powers of ten above the others', and can give false etching), and the face keeps its structure. In a cycle, residues stay on top and block the face, and a solid that their chemical potentials favour is only noted. The precursor was also run by itself, on the steps that all its cycles on this face share, and once more with its metal's carbides, nitrides, oxides and phosphides free to grow and one atomic layer of the film within reach. Any carbon of its own can also become graphite, with no barrier, in a third such run, and in no other. In those three its own O, and its N except on a nitride, are crowded as its other fragments are. No other solid has a surface of its own, so the model can miss the growth of an oxide that ends a real window. The cycles ended sooner only where they repeated exactly, or were very slow to integrate. Any others are marked as still changing if their deposit varied by over 5% plus 0.005 atoms a nm² in the last 30, unless they swing. A swing's mean can depend on the time steps. Bare foreign adatoms that are under 1e-20 a site name no solid, unless the face also holds islands of them, or bare carbon chains.", "crowding": "A fragment's binding weakens as in DFT's layers of it, or of one with the same two or more atoms other than H, and steeply beyond the densest, which a small cell can make too sharp for a large ligand. Any other, and NH3, is raised by the layer's spreading pressure times its van der Waals footprint, and if it's volatile by at most its binding. Any attraction in DFT's layers is left out, unless single atoms gather into islands. A gas with a calculated vapour pressure counts as volatile above 1e-4 Pa, a sharp switch that can itself start or stop the growth. Only this cycle's own layers lend their curves, so another cycle on this face may crowd the same fragment differently. A molecule that may lie on top of the layer takes almost no room, so one that evaporates slowly can pile up past a layer. A metal complex's saddle is raised as its reactants are, and any other by the mean of its two sides. There are no hydrogen bonds between unlike species, so NH3 and H2O are hindered too much. In 5678 of our rev-vdW-DF2 calculations of a fragment or a saddle in a layer of another, made after this rule was chosen, the mean rise was 0.52 eV, and 0.80 eV by this rule, whose mean error was 0.50 eV (77% of the rises' mean size). 40% of those layers were of O, CO, Cl or F, and 75% on pure metals. A full layer can jam, since a step's products need their whole size in it, which can give a false lack of growth. Growth can be very sensitive to those sizes: making one residue 7% smaller cut one cycle's a hundredfold, and giving fragments that differ only in H their own sizes, in place of one, moved some onsets by over 200 K, in several functionals alike. The model also assumes that H crowds only H, that bare metal atoms crowd only each other, that a co-reactant's own O, N, halogen, Si, B, Al or Zn species crowd only each other (but for O beside a halide or oxide precursor), and that all the rest crowd each other. In DFT's layers those groups do crowd each other. The assumption stands in for a real layer's defects and for reactions on top of it, so the groups' amounts can add up to more than a real face holds. One further run has a single group. Where a layer was calculated in two cells, and its lone fragment binds more strongly in the wider one than in the narrower, that gain is left out, as is any smaller repulsion."}, "checks_against_measurements": ["This model missed our pass mark against published processes (70% of each outcome right, and temperatures within 50 K, better than guessing their median and 75% in order). So did an earlier version, whose cases guided its changes. It ran at its own doses, on flat faces, and is fitted to no case, but wasn't built blind to any. Growth counted, self-limited or not, at any temperature that the paper tried, unless one foreign solid stayed favoured. The figures are rev-vdW-DF2's. Its new cases are too few for a pass. Of 6 processes that grew the metal, it grew it in 3, but all of those are just old cases with one more dose. In 6 that grew an oxide or a nitride, it grew no metal, but nothing else either. For 7 precursors, its temperatures of decomposition were a mean 219 K from the published ones (42% of the absolute temperature; +162 K with its sign), or 120 K (23%; +40 K) if their carbon can become graphite, against 85 K for guessing their median. Many of the published ones are only upper bounds, and one is disputed. On the old cases, which are no test of the changes, it grew the metal in 19 of the 24 that did (RPBE in 4, and rev-vdW-DF2 in 2 if every adsorbate crowds every other), and wrongly in 3 of the 11 that didn't. It was off by 78 K (16%; +58 K) in 18 lowest reported temperatures of growth, against 47 K for guessing, and by 267 K (50%; +255 K) in 8 of decomposition, or 126 K (24%; +37 K) with graphite, against 86 K. Temperatures outside 50 to 650 °C count as those ends, and without graphite 9 of the 15 precursors didn't decompose below 650 °C. Most of the processes that grew the metal burn the ligands of Ru, Rh or Ir, and none confirms the model's growth from a chloride, or of a silicide or an aluminide.", "The model also missed our pass mark on published processes for Co, Cu, Ni, Pt, W and four nitrides, with no silicide or aluminide among them. They were listed beforehand, but the model was then changed after runs on closely related cycles, and a few weren't calculated. In rev-vdW-DF2 it grew the metal in 13 of 15 that did (7 if every adsorbate crowds every other, and 4 in RPBE), though two of those were only a Cu precursor's own decomposition. The count stayed at 13 until more of nitrogen's steps were added, which made it 14, but that came after these results had been seen, so the gain is no test. It grew the metal in just 2 of 12 more that had been set aside as poorer tests. It grew a conducting nitride in 2 of 10 that did, and only from 450 °C. Of 28 that gave an oxide, another nitride or nothing, it wrongly grew the conductor in 11 (4 with that crowding), and nothing in 14. With O₂ or O₃ as the only co-reactant, all 12 processes of Co, Cu, Ni and W really gave oxides, but it gave the metal in 7. It was off by a mean 122 K (23% of the absolute temperature; +89 K with its sign) in 11 lowest reported temperatures of growth, most of all on the nitrides, against 79 K for guessing their median. In 11 temperatures of decomposition, many only bounds and none on Cu or Ni, it was off by 264 K (51%; +264 K), or 135 K (26%; +84 K) with graphite, against 66 K. Those figures count as 650 °C the 2 that didn't grow below that, and the 7 that didn't decompose (1 with graphite).", "Against the tabulated enthalpies of 26 whole reactions of 12 precursors (halides, carbonyls and RuO₄), for each molecule of precursor, the mean absolute error was 1.57 eV (47% of the mean size) in rev-vdW-DF2, 1.59 (47%) in r²SCAN+rVV10, 1.94 (57%) in optB88-vdW and 1.76 (52%) in RPBE. Every one was too far uphill in every method, so the methods' spread doesn't show this error. VASP repeated three of them in all but RPBE, and was a further 0.05 to 0.36 eV uphill (2% to 13% of the error). In rev-vdW-DF2, 93 differences between them of over 0.3 eV (5.1 on average) were 15% off, and 95% had the right sign. So rev-vdW-DF2 missed our pass mark (0.5 eV and 15%). For 3 that burn two precursors' ligands, the mean absolute error was 5.53 eV (8.9% of the mean size) in rev-vdW-DF2, 4.46 (7.1%) in r²SCAN+rVV10, 5.67 (9.1%) in optB88-vdW and 4.88 (7.8%) in RPBE. So rev-vdW-DF2 missed our pass mark (the same).", "Against 15 barriers of small molecules on Ru, Rh, Ir and NiAl, derived from measurements (three are those of functionals that match molecular beams, one of them RPBE), the mean absolute error was 0.41 eV (46% of the mean size) in rev-vdW-DF2, 0.50 (55%) in r²SCAN+rVV10, 0.35 (39%) in optB88-vdW and 0.16 (18%) in RPBE. On average rev-vdW-DF2 put the 7 from the gas 0.56 eV (77%) too low, the 5 splittings on the surface 0.29 eV (31%) too low and the 3 recombinations 0.28 eV (22%) too high. In rev-vdW-DF2, 29 differences between them of over 0.2 eV (0.87 on average) were 58% off, and 86% had the right sign. So rev-vdW-DF2 missed our pass mark (0.2 eV and 25%, with differences under 50% off and 85% right in sign). RPBE met it. Trends between faces are barely tested. No measured case had a halogen, a precursor or a large ligand, or was on Mo or a silicide.", "Against 9 binding energies of H, O and small molecules on Ru, Rh and Ir, derived from measurements, the mean absolute error was 0.33 eV (29% of the mean size) in rev-vdW-DF2, 0.49 (43%) in r²SCAN+rVV10, 0.33 (29%) in optB88-vdW and 0.29 (25%) in RPBE. In rev-vdW-DF2, all of them were too strong. RPBE's error is mostly that of NH₃ and two alkanes, which it binds too weakly or not at all. In rev-vdW-DF2, 7 differences between them of over 0.2 eV (0.61 on average) were 25% off, and 100% had the right sign. So rev-vdW-DF2 missed our pass mark (0.2 eV and 25%, with differences under 50% off and 85% right in sign). Trends between faces are barely tested. No measured case had a halogen, a precursor or a large ligand, or was on Mo or a compound."], "this_network": {"fragments": 76, "steps": {"with a saddle": 102, "with no saddle on their lowest proposed path": 5, "with an estimated top": 1, "left out for want of a value": 1}, "layers": 11, "left_out": ["CH3OH* → CH3* + OH*"]}, "how_steps_are_given": "Each functional's list is the reaction energy and the barrier (electronic, in eV), and log10 of the rate constant per second at 200, 300 and 400 °C. All are for the bare face, and count from reactants that lie apart, so crowding changes them. A rate is the constant times each reactant's coverage, and a landing's is for one site at its dose's pressure. The bonds and the prefactor are rev-vdW-DF2's, and the prefactor goes with the electronic barrier at 300 °C. The lists of fastest steps rank only scissions, chosen transfers and desorption, and not additions or most other reverse steps, which may be faster.", "cycle": {"simulation": "rev-vdW-DF2's at 375 °C", "outcome": "self-limited growth, with solid C favoured", "its last cycle's balance for each Pt atom, to two figures, without traces but with side reactions, which an endless supply of gas can make huge": "Pt(CH3)2(cod)(g) + 13 H2O(g) → Pt(s) + 0.087 cod(g) + 3.5 CO2(g) + 0.046 C2H2(g) + 5.7 CO(g) + 21 H2(g)", "route": "One closed route along that cycle's net flows, for one unit of Pt. Others run beside it, so its net reaction needn't be the balance.", "net": {"reaction": "Pt(CH3)2(cod)(g) + 10 H2O(g) → Pt(s) + 10 CO(g) + 19 H2(g)", "electronic energy, and free energy at 200, 300 and 400 °C with each gas at 1 bar, in eV": {"rev-vdW-DF2": [17.6, 2.28, -0.08, -2.48], "r²SCAN+rVV10": [19.67, 4.35, 1.99, -0.41], "optB88-vdW": [16.45, 1.12, -1.23, -3.63], "RPBE": [15.93, 0.61, -1.75, -4.14]}, "agreement": "The functionals disagree on the sign at 300 °C, where they differ by up to 3.74 eV, or 296% of its mean size.", "by_other_methods": {"about": "Enthalpy at 298 K, partly from measurement. The gases and the solid's free atoms are in each method, in Gaussians, with rev-vdW-DF2's vibrations. The atoms condense by their elements' measured enthalpies of sublimation (CRC Handbook, 2000), and a compound forms from its elements in rev-vdW-DF2. It has no spin–orbit coupling, whose lowering of a heavy atom would put deposition further downhill. No rate or simulation uses it. Against the tabulated enthalpies of 12 reductions of gaseous halides and oxides by H₂, the mean absolute error was 0.46 eV (20% of the mean size) in ωB97M-V, 0.55 (23%) in ωB97M(2) and 0.35 (15%) in CCSD(T). So ωB97M-V missed our pass mark (0.5 eV and 15%). On the 26 reactions by which the slabs' methods were checked, the mean absolute error was 0.72 eV (21% of the mean size) in ωB97M-V, 0.85 (25%) in ωB97M(2) and 0.32 (9.4%) in CCSD(T). On the 3 that burn ligands, the mean absolute error was 1.68 eV (2.7% of the mean size) in ωB97M-V, 1.68 (2.7%) in ωB97M(2) and 0.32 (2.1%) in CCSD(T) (on the 1 that gave a value). No scored case had Rh or Ir.", "enthalpy_at_25_°C_eV": {"CCSD(T)": 12.22, "ωB97M-V": 12.41, "ωB97M(2)": 12.51}}}, "doses": [{"dose": "Pt(CH3)2(cod)", "sum": "Pt(CH3)2(cod)(g) + 2 CCHCHC* → Pt(s) + CCHCHCHCCHCHC* + 2 CHCCHCHC* + 11/2 H2(g)", "steps": [{"step": "Pt(CH3)2(cod)(g) → Pt(CH3)2(cod)*", "rev-vdW-DF2": [-2.1, 0.0, 3.6, 3.6, 3.6], "r²SCAN+rVV10": [-2.68, 0.0, 3.6, 3.6, 3.6], "optB88-vdW": [-2.19, 0.0, 3.6, 3.6, 3.6], "RPBE": [0.37, 0.37, -6.4, -5.6, -5.0]}, {"step": "Pt(CH3)2(cod)* → Pt(CH3)(cod)* + CH3*, with no saddle by assumption", "note": "Many starts of Pt(CH3)2(cod)* fell apart as they relaxed on the learned potential PET-MAD, so the simulation lets it split and rejoin with no saddle, beside any path that has one. DFT didn't test that.", "reaction_energy_eV": {"rev-vdW-DF2": -0.61, "r²SCAN+rVV10": -0.64, "optB88-vdW": -0.59, "RPBE": -0.8}}, {"step": "Pt(CH3)(cod)* → Pt(cod)* + CH3*", "rev-vdW-DF2": [-0.84, 0.45, 9.0, 9.8, 10.3], "r²SCAN+rVV10": [-0.84, 0.5, 8.4, 9.3, 9.9], "optB88-vdW": [-0.84, 0.5, 8.4, 9.3, 9.9], "RPBE": [-1.31, 0.34, 10.1, 10.7, 11.1], "bonds_at_the_saddle": "Pt–C 2.28 Å", "log10_prefactor": 13.7}, {"step": "Pt(cod)* → Pt(cyclo[CH2CH2CHCHCH2CHCHCH])* + H*", "rev-vdW-DF2": [0.28, 1.15, 2.6, 4.4, 5.7], "r²SCAN+rVV10": [0.07, 1.18, 2.3, 4.1, 5.5], "optB88-vdW": [0.41, 1.16, 2.5, 4.3, 5.6], "RPBE": [0.87, 1.4, -0.1, 2.2, 3.8], "bonds_at_the_saddle": "C–H 1.60 Å", "log10_prefactor": 14.6}, {"step": "Pt(cyclo[CH2CH2CHCHCH2CHCHCH])* → Pt* + cyclo[CH2CH2CHCHCH2CHCHCH]*", "note": "Its top is the highest of several saddles.", "rev-vdW-DF2": [0.52, 1.34, -1.3, 1.2, 2.9], "r²SCAN+rVV10": [0.38, 1.27, -0.6, 1.7, 3.4], "optB88-vdW": [0.56, 1.37, -1.6, 0.9, 2.7], "RPBE": [0.91, 1.77, -5.9, -2.6, -0.3], "bonds_at_the_saddle": "Pt–C 2.69 Å", "log10_prefactor": 12.9}, {"step": "cyclo[CH2CH2CHCHCH2CHCHCH]* → cyclo[CCHCH2CH2CHCHCH2CH]* + H*", "rev-vdW-DF2": [0.06, 0.66, 7.5, 8.5, 9.2], "r²SCAN+rVV10": [-0.06, 0.6, 8.1, 9.0, 9.7], "optB88-vdW": [0.18, 0.77, 6.2, 7.5, 8.4], "RPBE": [0.16, 0.76, 6.4, 7.6, 8.5], "bonds_at_the_saddle": "C–H 1.58 Å", "log10_prefactor": 14.3}, {"step": "cyclo[CCHCH2CH2CHCHCH2CH]* → cyclo[CCH2CH2CHCCHCH2CH]* + H*", "rev-vdW-DF2": [-0.28, 0.48, 9.1, 9.7, 10.2], "r²SCAN+rVV10": [-0.33, 0.47, 9.2, 9.8, 10.2], "optB88-vdW": [-0.15, 0.62, 7.6, 8.5, 9.1], "RPBE": [-0.09, 0.68, 7.0, 8.0, 8.7], "bonds_at_the_saddle": "C–H 1.50 Å", "log10_prefactor": 13.9}, {"step": "cyclo[CCH2CH2CHCCHCH2CH]* → cyclo[CCHCH2CHCCHCH2CH]* + H*", "rev-vdW-DF2": [-0.07, 0.78, 6.0, 7.3, 8.2], "r²SCAN+rVV10": [-0.17, 0.75, 6.4, 7.6, 8.4], "optB88-vdW": [0.05, 0.9, 4.7, 6.2, 7.3], "RPBE": [0.09, 0.93, 4.4, 5.9, 7.0], "bonds_at_the_saddle": "C–H 1.58 Å", "log10_prefactor": 14.1}, {"step": "cyclo[CCHCH2CHCCHCH2CH]* → cyclo[CCCH2CHCCHCH2CH]* + H*", "rev-vdW-DF2": [0.21, 1.02, 3.6, 5.4, 6.6], "r²SCAN+rVV10": [0.05, 0.94, 4.4, 6.0, 7.1], "optB88-vdW": [0.33, 1.13, 2.4, 4.4, 5.7], "RPBE": [0.33, 1.14, 2.4, 4.3, 5.7], "bonds_at_the_saddle": "C–H 1.51 Å", "log10_prefactor": 14.3}, {"step": "cyclo[CCCH2CHCCHCH2CH]* → cyclo[CCCHCH2CHCCHCH]* + H*", "rev-vdW-DF2": [0.11, 1.05, 3.8, 5.5, 6.7], "r²SCAN+rVV10": [0.0, 1.1, 3.3, 5.0, 6.3], "optB88-vdW": [0.21, 1.07, 3.5, 5.3, 6.5], "RPBE": [0.23, 1.1, 3.2, 5.0, 6.3], "bonds_at_the_saddle": "C–H 1.35 Å", "log10_prefactor": 14.7}, {"step": "cyclo[CCCHCH2CHCCHCH]* → CCHCH2CHCCHCHC*", "rev-vdW-DF2": [-0.67, 1.03, 2.8, 4.7, 6.0], "r²SCAN+rVV10": [-0.81, 1.03, 2.8, 4.7, 6.0], "optB88-vdW": [-0.71, 0.99, 3.2, 5.0, 6.3], "RPBE": [-0.81, 0.97, 3.5, 5.2, 6.5], "bonds_at_the_saddle": "C–C 1.98 Å", "log10_prefactor": 13.7}, {"step": "CCHCH2CHCCHCHC* → CCHCHCHCCHCHC* + H*", "rev-vdW-DF2": [0.18, 1.07, 3.5, 5.3, 6.5], "r²SCAN+rVV10": [0.1, 1.13, 2.9, 4.7, 6.0], "optB88-vdW": [0.25, 1.11, 3.1, 4.9, 6.2], "RPBE": [0.31, 1.17, 2.5, 4.4, 5.7], "bonds_at_the_saddle": "C–H 1.52 Å", "log10_prefactor": 14.7}, {"step": "CH3* → CH2* + H*", "times": "2", "rev-vdW-DF2": [0.09, 0.7, 5.6, 6.7, 7.5], "r²SCAN+rVV10": [-0.02, 0.63, 6.4, 7.3, 8.0], "optB88-vdW": [0.22, 0.83, 4.2, 5.6, 6.5], "RPBE": [0.28, 0.88, 3.7, 5.2, 6.2], "bonds_at_the_saddle": "C–H 1.54 Å", "log10_prefactor": 12.9}, {"step": "CH2* → CH* + H*", "times": "2", "rev-vdW-DF2": [-0.62, 0.18, 12.1, 12.3, 12.4], "r²SCAN+rVV10": [-0.77, 0.08, 13.0, 13.1, 13.1], "optB88-vdW": [-0.5, 0.28, 11.0, 11.3, 11.6], "RPBE": [-0.52, 0.27, 11.2, 11.5, 11.7], "bonds_at_the_saddle": "C–H 1.35 Å", "log10_prefactor": 13.9}, {"step": "CCHCHC* + CH* → CHCCHCHC*", "times": "2", "rev-vdW-DF2": [0.34, 1.66, -4.3, -1.2, 1.0], "r²SCAN+rVV10": [0.67, 1.95, -7.3, -3.6, -1.1], "optB88-vdW": [0.18, 1.57, -3.2, -0.3, 1.8], "RPBE": [0.12, 1.5, -2.5, 0.3, 2.2], "bonds_at_the_saddle": "C–C 1.92 Å", "log10_prefactor": 13.5}, {"step": "2 H* → H2*, with no saddle by assumption", "times": "11/2", "note": "Many starts of H2* fell apart as they relaxed on the learned potential PET-MAD, so the simulation lets it split and rejoin with no saddle, beside any path that has one. DFT didn't test that.", "reaction_energy_eV": {"rev-vdW-DF2": 0.86, "r²SCAN+rVV10": 1.13, "optB88-vdW": 0.69, "RPBE": 0.65}}, {"step": "H2* → H2(g)", "times": "11/2", "rev-vdW-DF2": [0.06, 0.06, 11.6, 11.6, 11.5], "r²SCAN+rVV10": [0.08, 0.08, 11.4, 11.4, 11.3], "optB88-vdW": [0.07, 0.07, 11.5, 11.5, 11.4], "RPBE": [-0.04, 0.0, 12.7, 12.4, 12.3], "log10_prefactor": 12.1}, {"step": "Pt* → Pt(s)", "reaction_energy_eV": {"rev-vdW-DF2": -1.16, "r²SCAN+rVV10": -1.13, "optB88-vdW": -1.11, "RPBE": -1.03}}]}, {"dose": "H2O", "sum": "CCHCHCHCCHCHC* + 2 CHCCHCHC* + 10 H2O(g) → 2 CCHCHC* + 10 CO(g) + 27/2 H2(g)", "steps": [{"step": "CCHCHCHCCHCHC* → CHCHCCHCHC* + CHC*", "rev-vdW-DF2": [0.69, 1.34, 0.1, 2.5, 4.1], "r²SCAN+rVV10": [0.62, 1.41, -0.6, 1.9, 3.6], "optB88-vdW": [0.64, 1.21, 1.4, 3.6, 5.1], "RPBE": [0.55, 1.17, 1.9, 4.0, 5.4], "bonds_at_the_saddle": "C–C 2.41 Å", "log10_prefactor": 14.2}, {"step": "CHCHCCHCHC* → CHCCHCHC* + CH*", "rev-vdW-DF2": [-0.25, 1.01, 2.7, 4.5, 5.8], "r²SCAN+rVV10": [-0.39, 0.95, 3.3, 5.0, 6.2], "optB88-vdW": [-0.11, 1.14, 1.3, 3.3, 4.7], "RPBE": [-0.15, 1.12, 1.5, 3.5, 4.9], "bonds_at_the_saddle": "C–C 1.96 Å", "log10_prefactor": 13.3}, {"step": "CHCCHCHC* → CCHCHC* + CH*", "times": "3", "rev-vdW-DF2": [-0.34, 1.32, -0.6, 1.8, 3.5], "r²SCAN+rVV10": [-0.67, 1.27, -0.1, 2.2, 3.8], "optB88-vdW": [-0.18, 1.39, -1.3, 1.2, 3.0], "RPBE": [-0.12, 1.38, -1.2, 1.3, 3.1], "bonds_at_the_saddle": "C–C 1.92 Å", "log10_prefactor": 13.4}, {"step": "CCHCHC* → CHCHC* + C*", "rev-vdW-DF2": [0.48, 1.83, -5.7, -2.4, 0.0], "r²SCAN+rVV10": [0.31, 1.87, -6.2, -2.8, -0.3], "optB88-vdW": [0.5, 1.83, -5.7, -2.4, 0.0], "RPBE": [0.54, 1.85, -6.0, -2.6, -0.2], "bonds_at_the_saddle": "C–C 2.19 Å", "log10_prefactor": 13.7}, {"step": "CHCHC* → C2H2* + C*", "rev-vdW-DF2": [-0.11, 1.31, -0.1, 2.3, 3.9], "r²SCAN+rVV10": [-0.22, 1.37, -0.7, 1.8, 3.5], "optB88-vdW": [-0.08, 1.28, 0.2, 2.5, 4.1], "RPBE": [-0.05, 1.3, 0.0, 2.3, 4.0], "bonds_at_the_saddle": "C–C 2.11 Å", "log10_prefactor": 13.8}, {"step": "C2H2* → 2 CH*", "note": "Its lowest proposed path had no saddle. Any further barrier is the height of a pose on that path over the lowest one.", "rev-vdW-DF2": [-0.65, 0.93, 3.4, 5.0, 6.2], "r²SCAN+rVV10": [-0.79, 0.89, 3.8, 5.3, 6.5], "optB88-vdW": [-0.61, 0.97, 3.0, 4.7, 5.9], "RPBE": [-0.66, 0.95, 3.2, 4.8, 6.0], "log10_prefactor": 13.2}, {"step": "H2O(g) → H2O*", "times": "10", "rev-vdW-DF2": [-0.4, 0.0, 5.3, 5.2, 5.2], "r²SCAN+rVV10": [-0.54, 0.0, 5.3, 5.2, 5.2], "optB88-vdW": [-0.41, 0.0, 5.3, 5.2, 5.2], "RPBE": [0.01, 0.01, 2.9, 3.2, 3.4]}, {"step": "CHC* → CH* + C*", "rev-vdW-DF2": [-0.85, 0.67, 5.3, 6.5, 7.4], "r²SCAN+rVV10": [-1.0, 0.57, 6.3, 7.4, 8.1], "optB88-vdW": [-0.84, 0.76, 4.4, 5.8, 6.7], "RPBE": [-0.84, 0.81, 3.9, 5.3, 6.4], "bonds_at_the_saddle": "C–C 1.52 Å", "log10_prefactor": 12.4}, {"step": "H2O* → OH* + H*", "times": "10", "rev-vdW-DF2": [0.59, 0.89, 3.5, 4.9, 5.8], "r²SCAN+rVV10": [0.45, 0.9, 3.4, 4.8, 5.8], "optB88-vdW": [0.66, 0.91, 3.3, 4.7, 5.7], "RPBE": [0.82, 1.0, 2.4, 3.9, 5.0], "bonds_at_the_saddle": "O–H 1.67 Å", "log10_prefactor": 12.7}, {"step": "CH* → C* + H*", "times": "7", "rev-vdW-DF2": [0.46, 1.2, 1.6, 3.6, 5.1], "r²SCAN+rVV10": [0.29, 1.1, 2.6, 4.5, 5.8], "optB88-vdW": [0.55, 1.3, 0.5, 2.8, 4.4], "RPBE": [0.61, 1.36, -0.1, 2.2, 3.9], "bonds_at_the_saddle": "C–H 1.54 Å", "log10_prefactor": 14.2}, {"step": "OH* + C* → COH*", "times": "10", "rev-vdW-DF2": [-1.29, 0.71, 5.7, 7.0, 7.9], "r²SCAN+rVV10": [-1.1, 0.84, 4.3, 5.8, 6.9], "optB88-vdW": [-1.31, 0.71, 5.7, 7.0, 8.0], "RPBE": [-1.55, 0.61, 6.8, 7.9, 8.7], "bonds_at_the_saddle": "C–O 2.21 Å", "log10_prefactor": 13.3}, {"step": "COH* → CO* + H*", "times": "10", "rev-vdW-DF2": [-0.48, 0.95, 4.2, 5.7, 6.8], "r²SCAN+rVV10": [-0.52, 1.0, 3.7, 5.3, 6.4], "optB88-vdW": [-0.47, 0.98, 3.9, 5.5, 6.6], "RPBE": [-0.48, 1.01, 3.6, 5.2, 6.4], "bonds_at_the_saddle": "O–H 1.31 Å", "log10_prefactor": 14.1}, {"step": "CO* → CO(g)", "times": "10", "rev-vdW-DF2": [1.92, 1.92, -3.7, -0.2, 2.2], "r²SCAN+rVV10": [2.15, 2.15, -6.1, -2.2, 0.5], "optB88-vdW": [1.82, 1.82, -2.6, 0.7, 2.9], "RPBE": [1.41, 1.41, 1.8, 4.3, 6.0], "log10_prefactor": 16.7}, {"step": "2 H* → H2*, with no saddle by assumption", "times": "27/2", "values": "as above"}, {"step": "H2* → H2(g)", "times": "27/2", "values": "as above"}]}]}, "competing_reactions": {"fastest_steps_of_each_reactant_and_ligand": {"Pt(CH3)2(cod)*": [{"step": "Pt(CH3)2(cod)* → Pt(CH3)(cod)* + CH3*, with no saddle by assumption", "values": "as above"}, {"step": "Pt(CH3)2(cod)* → Pt(CH3)2* + cod*", "note": "Its lowest proposed path only rose, with no saddle, so the barrier is a lower bound for that path.", "rev-vdW-DF2": [-0.49, 0.33, 10.9, 11.5, 11.9], "r²SCAN+rVV10": [-0.6, 0.36, 10.5, 11.2, 11.7], "optB88-vdW": [-0.43, 0.24, 11.9, 12.3, 12.6], "RPBE": [-0.66, 0.02, 13.0, 13.1, 13.1], "log10_prefactor": 14.4}, {"step": "Pt(CH3)2(cod)* → Pt(cyclo[CH2CH2CHCHCH2CHCHCH])(CH3)2* + H*", "rev-vdW-DF2": [-0.47, 0.51, 9.6, 10.4, 11.0], "r²SCAN+rVV10": [-0.65, 0.5, 9.6, 10.4, 11.0], "optB88-vdW": [-0.33, 0.49, 9.8, 10.6, 11.1], "RPBE": [-0.28, 0.45, 10.2, 10.9, 11.4], "bonds_at_the_saddle": "C–H 2.58 Å", "log10_prefactor": 14.9}, {"step": "Pt(CH3)2(cod)* → Pt(CH3)2(cod)(g)", "rev-vdW-DF2": [2.1, 2.1, -3.2, 0.6, 3.3], "r²SCAN+rVV10": [2.68, 2.68, -9.4, -4.5, -1.1], "optB88-vdW": [2.19, 2.19, -4.1, -0.2, 2.6], "RPBE": [-0.37, 0.0, 13.0, 13.1, 13.1], "log10_prefactor": 19.1}], "H2O*": [{"step": "H2O* → H2O(g)", "rev-vdW-DF2": [0.4, 0.4, 11.0, 11.5, 11.9], "r²SCAN+rVV10": [0.54, 0.54, 9.5, 10.3, 10.8], "optB88-vdW": [0.41, 0.41, 10.9, 11.5, 11.8], "RPBE": [-0.01, 0.0, 13.0, 13.1, 13.1], "log10_prefactor": 15.1}, {"step": "H2O* + O* → 2 OH*", "rev-vdW-DF2": [0.62, 0.62, 5.1, 6.2, 7.1], "r²SCAN+rVV10": [0.6, 0.6, 5.3, 6.4, 7.2], "optB88-vdW": [0.62, 0.62, 5.0, 6.2, 7.1], "RPBE": [0.71, 0.71, 4.1, 5.4, 6.4], "bonds_at_the_saddle": "O–H 1.18 Å, H–O 1.24 Å", "log10_prefactor": 11.7}, {"step": "H2O* → OH* + H*", "values": "as above"}], "CH3*": [{"step": "CH3* → CH2* + H*", "values": "as above"}, {"step": "CH3* → CH3(g)", "rev-vdW-DF2": [2.28, 2.28, -7.2, -3.2, -0.5], "r²SCAN+rVV10": [2.24, 2.24, -6.8, -2.9, -0.2], "optB88-vdW": [2.25, 2.25, -6.9, -3.0, -0.3], "RPBE": [1.75, 1.75, -1.6, 1.4, 3.5], "log10_prefactor": 16.8}], "cod*": [{"step": "cod* → cyclo[CH2CH2CHCHCH2CHCHCH]* + H*", "rev-vdW-DF2": [-0.33, 0.67, 7.5, 8.5, 9.3], "r²SCAN+rVV10": [-0.48, 0.72, 7.1, 8.1, 8.9], "optB88-vdW": [-0.2, 0.68, 7.5, 8.5, 9.2], "RPBE": [-0.11, 0.73, 6.9, 8.1, 8.8], "bonds_at_the_saddle": "C–H 1.53 Å", "log10_prefactor": 14.4}, {"step": "cod* → cod(g)", "rev-vdW-DF2": [2.21, 2.21, -3.9, 0.2, 3.0], "r²SCAN+rVV10": [2.73, 2.73, -9.4, -4.4, -0.9], "optB88-vdW": [2.14, 2.14, -3.2, 0.8, 3.5], "RPBE": [0.17, 0.17, 13.0, 13.1, 13.1], "log10_prefactor": 19.6}]}, "the_precursor_alone": {"about": "One dose and purge of the precursor on the clean face at 400 °C, in rev-vdW-DF2's simulation.", "gases_given_off_less_taken_up_per_nm2": {"H2(g)": 14, "Pt(CH3)2(cod)(g)": -2.4, "C2H2(g)": 0.18, "cod(g)": 0.14, "CH4(g)": 0.11}, "left_on_each_nm2": {"CCHCHCHCCHCHC*": 2.3, "CCHCHC*": 0.59, "CCHCHCHC*": 0.21, "CHCCHCHC*": 0.19}, "one_of_its_routes": "Pt(CH3)2(cod)(g) → Pt(s) + CCHCHCHCCHCHC* + 1/2 CCHCHC* + 6 H2(g)", "steps": [{"step": "Pt(CH3)2(cod)(g) → Pt(CH3)2(cod)*", "values": "as above"}, {"step": "Pt(CH3)2(cod)* → Pt(CH3)(cod)* + CH3*, with no saddle by assumption", "values": "as above"}, {"step": "Pt(CH3)(cod)* → Pt(cod)* + CH3*", "values": "as above"}, {"step": "Pt(cod)* → Pt(cyclo[CH2CH2CHCHCH2CHCHCH])* + H*", "values": "as above"}, {"step": "Pt(cyclo[CH2CH2CHCHCH2CHCHCH])* → Pt* + cyclo[CH2CH2CHCHCH2CHCHCH]*", "values": "as above"}, {"step": "cyclo[CH2CH2CHCHCH2CHCHCH]* → cyclo[CCHCH2CH2CHCHCH2CH]* + H*", "values": "as above"}, {"step": "cyclo[CCHCH2CH2CHCHCH2CH]* → cyclo[CCH2CH2CHCCHCH2CH]* + H*", "values": "as above"}, {"step": "cyclo[CCH2CH2CHCCHCH2CH]* → cyclo[CCHCH2CHCCHCH2CH]* + H*", "values": "as above"}, {"step": "cyclo[CCHCH2CHCCHCH2CH]* → cyclo[CCCH2CHCCHCH2CH]* + H*", "values": "as above"}, {"step": "cyclo[CCCH2CHCCHCH2CH]* → cyclo[CCCHCH2CHCCHCH]* + H*", "values": "as above"}, {"step": "cyclo[CCCHCH2CHCCHCH]* → CCHCH2CHCCHCHC*", "values": "as above"}, {"step": "CCHCH2CHCCHCHC* → CCHCHCHCCHCHC* + H*", "values": "as above"}, {"step": "CH3* → CH2* + H*", "times": "2", "values": "as above"}, {"step": "CH2* → CH* + H*", "times": "2", "values": "as above"}, {"step": "CH* → C* + H*", "values": "as above"}, {"step": "2 CH* → C2H2*", "times": "1/2", "note": "Its lowest proposed path had no saddle. Any further barrier is the height of a pose on that path over the lowest one.", "rev-vdW-DF2": [0.65, 1.58, -3.9, -0.9, 1.2], "r²SCAN+rVV10": [0.79, 1.68, -5.0, -1.8, 0.4], "optB88-vdW": [0.61, 1.58, -3.9, -0.9, 1.2], "RPBE": [0.66, 1.61, -4.2, -1.2, 0.9], "log10_prefactor": 13.0}, {"step": "C2H2* + C* → CHCHC*", "times": "1/2", "rev-vdW-DF2": [0.11, 1.41, -1.6, 1.0, 2.8], "r²SCAN+rVV10": [0.22, 1.59, -3.5, -0.6, 1.5], "optB88-vdW": [0.08, 1.36, -1.1, 1.4, 3.2], "RPBE": [0.05, 1.35, -0.9, 1.5, 3.3], "bonds_at_the_saddle": "C–C 2.11 Å", "log10_prefactor": 13.4}, {"step": "CHCHC* + C* → CCHCHC*", "times": "1/2", "rev-vdW-DF2": [-0.48, 1.35, -1.1, 1.4, 3.2], "r²SCAN+rVV10": [-0.31, 1.56, -3.3, -0.5, 1.5], "optB88-vdW": [-0.5, 1.33, -0.9, 1.5, 3.3], "RPBE": [-0.54, 1.31, -0.7, 1.7, 3.4], "bonds_at_the_saddle": "C–C 2.19 Å", "log10_prefactor": 13.3}, {"step": "2 H* → H2*, with no saddle by assumption", "times": "6", "values": "as above"}, {"step": "H2* → H2(g)", "times": "6", "values": "as above"}, {"step": "Pt* → Pt(s)", "values": "as above"}]}, "by_thermodynamics": {"about": "Each reactant's most favourable overall reaction by itself or with the film, whatever its rate, among the calculated solids and this network's gases, by rev-vdW-DF2's free energy at 300 °C.", "Pt(CH3)2(cod)": {"reaction": "Pt(CH3)2(cod)(g) → Pt(s) + 11/2 C(s) + 9/2 CH4(g)", "electronic energy, and free energy at 200, 300 and 400 °C with each gas at 1 bar, in eV": {"rev-vdW-DF2": [-4.5, -6.96, -7.41, -7.86], "r²SCAN+rVV10": [-4.66, -7.12, -7.57, -8.02], "optB88-vdW": [-4.57, -7.03, -7.49, -7.93], "RPBE": [-4.2, -6.66, -7.12, -7.56]}, "agreement": "The functionals agree on the sign at 300 °C, where they differ by up to 0.45 eV, or 6% of its mean size."}, "H2O": "none"}, "decomposition_in_the_gas": {"method": "Single points in Gaussian bases in our DFT code, on PBE0-D3(BJ) structures, for the single steps that a search with the learned potential OrbMol-v2 found likeliest. Saddles have transition-state theory's rates, and bonds that break without one a ceiling, from rejoining at every collision. The rates are for 10 Pa of the vapour in 100 Pa of N2, and are forward ones alone, so less is lost where the products rejoin. Surfaces, chains and routes of several steps aren't counted, and can be far faster. Against 5 measured rates of silanes' and aluminium alkyls' eliminations at high pressure, the rates were off by a mean factor of 18.1 in ωB97M-V, 19.8 in PBE0-D3(BJ) and 86.0 in r²SCAN-D4. As free-energy barriers, in ωB97M-V, 8 differences between them of over 0.2 eV (0.68 on average) were 29% off, and 100% had the right sign. So ωB97M-V missed our pass mark (tenfold, with differences under 50% off and 85% right in sign). No transition metal's rate was checked, nor the slowing at low pressure. These rates aren't in the simulation.", "Pt(CH3)2(cod)": {"fastest_at_400_°C": "Pt(CH3)2(cod) → Pt(CH3)2 + cod", "doubts": ["The total lacks Pt(CH3)2(cod) → Pt(cod) + C2H6, which has no rate but may be faster.", "A cyclic diene can pass its hydrogens to the metal and on to another ligand, or lose them as H2, in several steps, which the total lacks."], "log10 of a ceiling on the calculated channels' forward rate per second at 200, 300 and 400 °C": {"ωB97M-V": [-5.3, -0.9, 2.2], "PBE0-D3(BJ)": [-5.6, -1.1, 2.0], "r²SCAN-D4": [-6.0, -1.4, 1.7], "ωB97M(2)": [-8.2, -3.2, 0.2], "CCSD(T)": [-5.4, -0.9, 2.2]}}, "H2O": {"fastest_at_400_°C": "H2O → OH + H", "log10 of a ceiling on the calculated channels' forward rate per second at 200, 300 and 400 °C": {"ωB97M-V": [-45.4, -36.0, -29.4], "PBE0-D3(BJ)": [-44.1, -35.0, -28.5], "r²SCAN-D4": [-44.1, -34.9, -28.5], "ωB97M(2)": [-45.7, -36.3, -29.6], "CCSD(T)": [-45.7, -36.3, -29.6]}}}}, "simulated_growth": {"about": "Simulated every 25 °C. Growth is the metal's atoms a nm² in the last cycle, and counts from 0.15. It's unlimited, as in chemical vapour deposition, if it's over 30 or if a dose of the precursor by itself still deposits over a quarter as much after 200 to 1,900 s of it, on the shared steps, which lack any traps or routes that this cycle's add. That deposit may then still be changing, by tenfold or more. What one reactant deposits otherwise is named at about that share, and etching is a net loss of the metal. Such rates assume an endless supply of gas. Self-limited growth needn't be saturated, since the cycle may clear the residues that stop a reactant by itself. A window is where growth is self-limited, the metal's share of the deposit is within 9 at.% of the film's, the precursor doesn't go on depositing with its residues, and no foreign solid is named. One is named only if it's favoured at the end of every dose (in unlimited growth, of the precursor's), among the elements and the incomplete set of compounds, nearly all binary, that were calculated. The face also has to hold over one atom a nm² of each of its foreign elements, even if only in whole ligands, so a solid may be favoured within a window too. Of several, the one that gains most for each of its atoms is named, though another may be more stable. Where the cycles swing, and no solid passes that test in all of them, one that passes it in over half of them is named. All four functionals put every checked deposition from a halide, a carbonyl or RuO4 too far uphill, by about half of its enthalpy's mean size, so a lack of growth, or etching, may be false even where they agree.", "doubt": "As the precursor lands, a ligand already lets go of much of its hold on the metal, so its binding includes that, and its first barriers aren't those of the whole molecule. Whether a search finds such a form is partly chance, and can make similar precursors' binding differ by over 2 eV. The precursor's carbon has no sink in the model's main runs, so any that stays shuts the face, and limits the growth by assumption. A lack of deposition by the precursor alone, or a window's upper end, is therefore no sign that it's stable. In the other limit, if its carbon can also become graphite with no barrier, which may be too easy, the precursor alone first goes on depositing at 450 °C in rev-vdW-DF2. Only bare C atoms and chains become graphite, so any other fragments can jam the face, and delay that by over 100 K.", "rev-vdW-DF2": {"outcomes": {"50 to 325 °C": "no growth of Pt, with solid C favoured", "350 to 425 °C": "self-limited growth, with solid C favoured", "450 to 650 °C": "self-limited growth"}, "°C": [100, 150, 200, 250, 300, 350, 400], "Pt in a cycle": [0, 0.0064, 0, 0, 0, 0.16, 1.0], "Pt from the precursor alone, with no sink for its carbon": [0, 0.011, 0, 0, 0, 0, 0.013], "Pt from the precursor alone, if its residues can form solids, and its carbon graphite, with no barrier": [0, 0.011, 0.0078, 0, 0, 0, 0], "C left in broken ligands by its first dose": [9.6, 16, 18, 21, 23, 23, 23], "at_325_°C_where_the_cycles_give_no_growth": {"left_on_each_nm2": {"CCHCHC*": 2.5, "O*": 2.3, "CCHCHCHC*": 1.9}, "most_limiting_step": "Pt(CH3)2(cod)* → Pt(CH3)2* + cod*, in the dose and purge of Pt(CH3)2(cod). Its barrier on the bare face is 0.33 eV. Made ten times faster both ways, it raises the growth a few cycles later from 5.5e-05 to 0.00013, the most of 42 tried that pile up no residue. Over the last 20 of 200 more cycles the mean growth is 1.4e-05 with that haste, and 5.3e-06 without."}}, "r²SCAN+rVV10": {"outcomes": {"50 to 350 °C": "no growth of Pt, with solid C favoured", "375 to 400 °C": "self-limited growth, with solid C favoured", "425 to 500 °C": "self-limited growth", "525 °C": "self-limited growth, with solid C favoured", "550 to 650 °C": "self-limited growth"}, "°C": [100, 150, 200, 250, 300, 350, 400], "Pt in a cycle": [0, 0, 0, 0, 0, 0.11, 1.5], "Pt from the precursor alone, with no sink for its carbon": [0, 0.02, 0, 0, 0, 0, 0.0074], "Pt from the precursor alone, if its residues can form solids, and its carbon graphite, with no barrier": [0, 0.027, 0, 0, 0, 0, 0], "where_the_layer_swings_from_cycle_to_cycle_so_that_the_last_ones'_mean_is_given": "525 °C", "C left in broken ligands by its first dose": [12, 17, 18, 20, 22, 22, 22], "at_350_°C_where_the_cycles_give_no_growth": {"left_on_each_nm2": {"CCHCHC*": 4.3, "O*": 1.1, "C*": 0.07}, "most_limiting_step": "CCHCHC* → CHCHC* + C*, in the dose and purge of H2O. Its barrier on the bare face is 1.87 eV. Made ten times faster both ways, it raises the growth a few cycles later from 0.11 to 0.48, the most of 38 tried that pile up no residue. Over the last 20 of 200 more cycles the mean growth is 0.48 with that haste, and 0.11 without."}}, "optB88-vdW": {"outcomes": {"50 to 375 °C": "no growth of Pt, with solid C favoured", "400 to 425 °C": "self-limited growth, with solid C favoured", "450 to 650 °C": "self-limited growth"}, "°C": [100, 150, 200, 250, 300, 350, 400], "Pt in a cycle": [0, 0.01, 0, 0, 0, 0, 0.72], "Pt from the precursor alone, with no sink for its carbon": [0, 0.007, 0.013, 0, 0, 0, 0], "Pt from the precursor alone, if its residues can form solids, and its carbon graphite, with no barrier": [0, 0.007, 0.022, 0, 0, 0.021, 3.4], "C left in broken ligands by its first dose": [5.8, 14, 17, 21, 24, 24, 24], "at_375_°C_where_the_cycles_give_no_growth": {"left_on_each_nm2": {"CCHCHCHC*": 3.2, "O*": 2.3, "CCHCHC*": 0.92, "CHCCHCHC*": 0.24}, "most_limiting_step": "None was confirmed. Making CH* → C* + H* ten times faster both ways raises the growth a few cycles later from 0.0012 to 0.0081, the most of 44 tried that pile up no residue, but that gain fades. Over the last 20 of 200 more cycles the mean growth is 3.4e-05 with that haste, and 0.00014 without. No other step was followed so long."}}, "RPBE": {"outcomes": {"50 to 650 °C": "no growth of Pt"}, "°C": [100, 150, 200, 250, 300, 350, 400], "Pt in a cycle": [0, 0, 0, 0, 0, 0, 0], "Pt from the precursor alone, with no sink for its carbon": [0, 0, 0, 0, 0, 0, 0], "Pt from the precursor alone, if its residues can form solids, and its carbon graphite, with no barrier": [0, 0, 0, 0, 0, 0, 0], "C left in broken ligands by its first dose": [0, 0, 0, 0, 0, 0, 0], "at_400_°C_where_the_cycles_give_no_growth": {"left_on_each_nm2": {"O*": 0.064}, "most_limiting_step": "Pt(CH3)2(cod)(g) → Pt(CH3)2(cod)*, in the dose and purge of Pt(CH3)2(cod). Its barrier on the bare face is 0.37 eV. Made ten times faster both ways, it raises the growth a few cycles later from 0.00019 to 0.00048, the most of 41 tried that pile up no residue. Over the last 20 of 200 more cycles the mean growth is 0.00047 with that haste, and 0.00019 without."}}, "rev-vdW-DF2, if every adsorbate crowds every other": {"50 to 650 °C": "no growth of Pt, with solid C favoured"}}, "one_simulated_cycle": {"about": "Cycle 12 of rev-vdW-DF2's simulation at 375 °C, on each nm². Only the largest amounts are given.", "doses": [{"dose": "Pt(CH3)2(cod)", "gases_given_off_less_taken_up": {"H2(g)": 2.1, "Pt(CH3)2(cod)(g)": -0.43, "cod(g)": 0.037, "C2H2(g)": 0.018, "CH4(g)": 0.0083}, "left_after_its_purge": {"CCHCHC*": 2.3, "CCHCHCHC*": 1.1, "CCHCHCHCCHCHC*": 0.56, "CHCCHCHC*": 0.21}}, {"dose": "H2O", "gases_given_off_less_taken_up": {"H2(g)": 6.9, "H2O(g)": -5.4, "CO(g)": 2.4, "CO2(g)": 1.5}, "left_after_its_purge": {"CCHCHC*": 2.7, "CCHCHCHC*": 0.98, "C*": 0.43}}]}, "simulated_window_up_to_400_°C": {"rev-vdW-DF2": "none", "r²SCAN+rVV10": "none", "optB88-vdW": "none", "RPBE": "none", "agreement": "No functional has one.", "rev-vdW-DF2, if every adsorbate crowds every other": "none", "rev-vdW-DF2, if the steps whose tops weren't found have no barrier": "none", "self-limited growth, without the window's other conditions": {"rev-vdW-DF2": "350 to 400 °C", "r²SCAN+rVV10": "375 to 400 °C", "optB88-vdW": "400 °C", "RPBE": "none"}}}